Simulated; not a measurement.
{"formula": "ZrPd3", "space_group": "P6_3/mmc", "property": "relaxed structure and ground state", "method": {"name": "BLYP", "program": "dft", "in_general": "The crystal is relaxed with density functional theory in a plane-wave PAW code, using BLYP, a GGA functional, with spin. DFT starts from a learned potential's guess (PET-MAD or PET-OMat) where that lies near the starting structure, and from the starting structure too where the guess goes far. A few collinear magnetic orders are tried wherever a moment survives, and the relaxation keeps the starting symmetry unless such an order lowers it. All this is at 0 K, for perfectly ordered crystals, without zero-point energy, spin–orbit coupling, a Hubbard U or long-range dispersion forces."}, "values": {"volume_Å3_per_atom": 17.2, "density_g_per_cm3": 9.91, "formation_energy_eV_per_atom": -0.815, "band_gap_eV": 0.0, "magnetic_order": "none"}, "structure": {"cell": {"a": 5.779, "c": 9.518}, "sites": [["Zr", "2a", 0, 0, 0], ["Zr", "2c", "1/3", "2/3", 0.25], ["Pd", "6g", 0.5, 0, 0], ["Pd", "6h", 0.8316, 0.6632, 0.25]], "relaxed_in": "BLYP", "starting_structure": "a measured one from the Crystallography Open Database", "before_relaxation": {"space_group": "P6_3/mmc", "cell": {"a": 5.612, "c": 9.235}, "sites": [["Zr", "2a", 0, 0, 0], ["Zr", "2c", "1/3", "2/3", 0.25], ["Pd", "6g", 0.5, 0, 0], ["Pd", "6h", 0.833, 0.666, 0.25]]}}, "measured": ["Measured at an unlisted temperature: a = 5.612 Å and c = 9.235 Å (Transactions of the Metallurgical Society of AIME 215, 976, 1959; COD 1523504). The relaxed volume is 9.3% larger. In the measured cell, the relaxed fractional coordinates put every atom within 0.02 Å of its measured place."], "notes_on_the_results": {"notes": ["Relaxed ZrPd₃: space group P6_3/mmc, 16 atoms in the primitive cell, 17.20 Å³ per atom, 9.91 g/cm³", "Neighbours: Zr1 has 12 Pd (6 at 2.89 and 6 at 2.92 Å) [cuboctahedron]. Zr2 has 12 Pd (6 at 2.89 and 6 at 2.91 Å) [anticuboctahedron]. Pd1 has 4 Zr (2 at 2.89 and 2 at 2.91 Å) and 8 Pd (4 at 2.89 and 4 at 2.90 Å) [cuboctahedron]. Pd2 has 8 Pd (2 at 2.86, 4 at 2.90 and 2 at 2.92 Å) and 4 Zr (2 at 2.89 and 2 at 2.92 Å) [anticuboctahedron].", "Formation energy: −0.815 eV per atom, from hcp Zr (space group P6_3/mmc) and fcc Pd (space group Fm-3m, ferromagnetic in BLYP, unlike the real metal).", "Magnetism: no moments. No lower state came from starting with parallel spins.", "Band gap (BLYP): none, so it is a metal. Its electrons could fill whole bands, but these overlap the next by at least 1.10 eV. The density of states at the Fermi level, averaged over about 0.1 eV, is 0.24 per eV per atom."]}, "run_times": {"this_calculation": ["BLYP single point, 5 runs (16 atoms): from 11 s (48 k-points, spin-polarised) to 29 s (486 k-points) on 4 vCPUs (AMD EPYC), summing to 89 s.", "BLYP relaxation (16 atoms, 196 k-points, 6 steps): 11 s on 16 vCPUs (AMD EPYC).", "BLYP single point with band energies (16 atoms, 196 k-points, bands at 90 k-points): 8 s on 16 vCPUs (AMD EPYC).", "Together these used 11 vCPU-minutes."]}}